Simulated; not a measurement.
{"formula": "MgPt2Zn", "space_group": "I4/mmm", "property": "relaxed structure and formation energy", "method": {"name": "r²SCAN", "program": "our DFT code", "known_error": "On alloys and other crystals with few anions or none in our tests, it missed measured formation enthalpies by 0.05 eV per atom and volumes by 1.5% on average. Its competing phases and elements may have used any of our builds. Put on one zero, their energies agreed within 0.13 meV per atom in nine of ten, but about one magnetic run in fifty ended in another state."}, "notes": ["A learned potential took the relaxation's first steps, and DFT finished it. No distortion of lower symmetry was looked for, except any that an order of spins or orbitals brings, so the crystal may be unstable against one.", "The values with spin–orbit coupling rest on a further run, with no atom moved. All the others leave it out. In our tests on six compounds, our DFT code and VASP differed by 0.01 eV per atom on average in the coupling's effect on the formation energy.", "The hull is built from a list of measured and predicted phases of these elements, in the same method. Most of those were relaxed by a learned potential and then loosely by DFT, which in a few left the potential's cell as it was.", "In our tests the cohesive energies of 22 transition metals missed by 0.4 eV per atom on average, and a compound carries its elements' errors in proportion.", "The states at the Fermi level are averaged over about 0.1 eV.", "The formation energy is relative to hcp Mg, fcc Pt and hcp Zn."], "caution": "Some of these results are doubtful; see the notes after them.", "values": {"formation_energy_eV_per_atom": -0.78, "energy_above_hull_meV_per_atom": 0, "cohesive_energy_eV_per_atom": 4.42, "band_gap_eV": 0.0, "states_at_fermi_level_per_eV_per_atom": 0.22, "unenhanced_sommerfeld_coefficient_mJ_per_K2_per_mol_of_atoms": 0.53, "density_g_per_cm3": 13.52, "volume_Å3_per_atom": 14.73, "magnetic_order": "none", "formation_energy_with_spin_orbit_eV_per_atom": -0.745, "band_gap_with_spin_orbit_eV": 0.0, "states_at_fermi_level_with_spin_orbit_per_eV_per_atom": 0.23, "dimensions_of_bonding": 3, "is_polar": false, "nearest_neighbours_Å": {"Mg–Pt": 2.7, "Pt–Zn": 2.7}, "neighbours": {"Mg": "8 Pt at 2.70 Å and 4 Zn at 2.89 Å [cuboctahedron]", "Pt": "4 Mg at 2.70 Å, 4 Zn at 2.70 Å and 4 Pt at 2.89 Å [cuboctahedron]", "Zn": "8 Pt at 2.70 Å and 4 Mg at 2.89 Å [cuboctahedron]"}, "lowest_mixture_of_other_formulas": [{"formula": "MgPt4Zn3", "space_group": "I4/mmm", "share_of_atoms": 0.5, "formation_energy_eV_per_atom": -0.71, "structure_is_from": "Alexandria"}, {"formula": "Mg3Pt4Zn", "space_group": "I4/mmm", "share_of_atoms": 0.5, "formation_energy_eV_per_atom": -0.847, "structure_is_from": "Alexandria"}], "energy_above_that_mixture_meV_per_atom": -2}, "structure": {"cell": {"a": 4.085, "c": 7.062}, "sites": [["Mg", "2a", 0, 0, 0], ["Pt", "4d", 0, 0.5, 0.25], ["Zn", "2b", 0, 0, 0.5]], "relaxed_in": "r²SCAN", "before_relaxation": {"source": "a calculated one from the Open Quantum Materials Database", "space_group": "I4/mmm", "cell": {"a": 4.114, "c": 7.155}, "sites": [["Mg", "2a", 0, 0, 0], ["Pt", "4d", 0, 0.5, 0.25], ["Zn", "2b", 0, 0, 0.5]]}}, "notes_on_the_results": {"notes": ["Learned potentials relaxed some other structures of this formula and put them higher, and DFT didn't calculate them, so one may still be lower. The nearest is in space group Fm-3m, and is estimated to lie about 45 meV per atom higher.", "The relaxed crystal is itself among the listed phases, one from OQMD.", "No lower state came from starting with parallel spins."]}, "run_times": {"relaxation_and_ground_state": ["The learned potential PET-MAD, first guess at the structure, which DFT may not use (4 atoms): 14 s on 4 vCPUs (AMD EPYC).", "Our DFT code, r²SCAN single point, 4 runs (4 atoms): from 5 s (576 k-points, light settings) to 7 s (576 k-points, spin-polarised, light settings) on 4 vCPUs, summing to 24 s.", "Our DFT code, r²SCAN relaxation (4 atoms, 9×9×9 k-mesh, 6 steps): 11 s on 4 vCPUs (AMD EPYC).", "Our DFT code, r²SCAN relaxation (4 atoms, 3,456 k-points, 6 steps): 10 s on 16 vCPUs (AMD EPYC).", "Our DFT code, r²SCAN single point with band energies (4 atoms, 800 k-points, bands at 301 k-points): 11 s on 4 vCPUs (Intel Xeon).", "Our DFT code, r²SCAN single point with density of states (4 atoms, 14×14×14 k-mesh): 14 s on 4 vCPUs (Intel Xeon).", "Our DFT code, r²SCAN+SOC single point with density of states (4 atoms, 14×14×14 k-mesh): 14 s on 16 vCPUs (AMD EPYC).", "Together these used 11 vCPU-minutes."]}}